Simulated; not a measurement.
{"material": "amorphous SiO₂/largely crystalline HfO₂ with an oxide layer of 75% Ge and 25% Al", "family": "dipole layers between amorphous silica and largely crystalline hafnia", "design": {"dopant": "Ge", "codopant": "Al", "share": 25}, "added_cations_1e14_per_cm2": {"Al": 1.81, "Ge": 5.44}, "method": "Learned potentials made this structure. NEP89 quenched the two films, and PET-MAD relaxed them, and then, with every mass set to 25 u, melted the middle of the stack at 5000 K, held it at 3200 K for 4.5 ps, cooled it to 1400 K in 9 ps and then to 100 K, and relaxed it. r²SCAN at 500 eV (PAW, Γ point, dipole correction) then relaxed it for up to 12 steps, towards 0.12 eV/Å. Atoms tagged 0 stayed where the potentials put them, and those tagged 2 moved as one body. The undoped stacks' and crystalline oxides' values were calculated beforehand in the DFT code, with the same PAW files. A threshold shift is the vacuum step of a blank, which is the same stack with a layer of HfO₂, less this stack's.", "check_against_measurements": "This method missed its check: for six elements, differences between mean shifts were 0.32 V off, where 0.25 was allowed and predicting no change gives 0.44. That supports a large change's direction, and not its size. The other quantities are unchecked. Measured with Al alone, in other stacks: +40 mV for each 10¹⁴/cm² (Suarez-Segovia et al., IEEE Electron Device Letters), and +0.12 V for 0.56 nm of its oxide (Zheng et al., IEEE Transactions on Electron Devices, 2022). No measured shift was compared for Ge.", "limits": "There is no silicon channel, gate metal or fixed charge, and the layer was put at the interface by hand. The potentials have no explicit long-range electrostatics. PET-MAD's energies favour large dipoles more than r²SCAN's do, so it probably exaggerates differences between layers. The slab's free faces can set its gap. The melt's height is fixed by an assumed volume for each oxide, which the added thickness mostly repeats.", "note": "This is one small glass. Its step scatters from glass to glass by 0.6 to 1.2 V, depending on the layer, so only the mean of many is a prediction. A state's shares are as the DFT code divides it among the atoms, and another division would give other shares.", "zero_of_the_shifts": "The blank only adds HfO₂ to HfO₂, which should shift nothing, yet its vacuum step lies 0.26 ± 0.05 V from that of the stack with no layer, for an unknown cause. So the zero of these shifts is unsure by about that much, and those from the blank were mostly more negative than the measured ones.", "threshold_shift_of_all_cells_V": {"mean": 0.017, "standard_error": 0.077, "cells": 126, "mean_from_the_stack_with_no_layer": 0.277}, "r2SCAN": {"vacuum_step_hafnia_less_silica_eV": -1.4, "slab_gap_eV": 4.169, "highest_filled_state_shares": {"O": 0.95, "Si": 0.0, "Hf": 0.05, "Ge": 0.01, "Al": 0.0}, "lowest_empty_state_shares": {"O": 0.5, "Si": 0.01, "Hf": 0.37, "Ge": 0.12, "Al": 0.0}, "threshold_shift_V": -0.185, "largest_force_left_eV_per_angstrom": 0.061, "dopants": {"Al": {"effective_coordination_number": 3.97, "oxygen_bond_angstrom": 1.78, "share_of_its_oxygens_on_Si": 0.38, "share_of_its_oxygens_on_Hf": 0.62}, "Ge": {"effective_coordination_number": 4.24, "oxygen_bond_angstrom": 1.775, "share_of_its_oxygens_on_Si": 0.45, "share_of_its_oxygens_on_Hf": 0.5}}, "Si_O_Si_bridges": 38, "oxygens_on_one_Si": 20, "O_O_bonds": 0}, "structure_from_the_learned_potentials": {"cell_angstrom": [10.5, 10.5, 29.0], "elements": "O O Si O O O O Si O O O Si O O O Si O Si Si O O O O O O O Si O Si Si O O O Si O O Si O Si O Si O O O O Si O O Si O Si O O O O Si O O Si O O Si Si O O Si Si O Si Si O O O Hf O Hf O Hf Hf Hf Hf Hf O O O O O Hf O O O O O O O Hf O Hf O Hf O Hf O O Hf O Hf O Hf O O O Hf O O O O Hf O O O O O Hf O Hf Hf O O O Hf O Hf O O O O Hf O Hf O O O O O O Ge O O Ge Al Ge O O O O Ge O O Ge Ge O O O O Al O", "tags": "01110110011110011111010011011001010100000110011000001100011110110000110111122212122222121112121122212221112212111122212212121121121111112222212111111111111111111111111", "positions_angstrom": [[8.967, 6.445, 8.297], [2.802, 1.719, 17.854], [5.732, 3.755, 11.94], [4.509, 7.013, 9.678], [9.405, 0.626, 8.183], [0.908, 5.415, 12.446], [9.41, 4.814, 10.46], [9.169, 3.607, 6.428], [5.308, 5.463, 5.469], [5.142, 2.973, 13.244], [7.013, 6.953, 12.771], [8.179, 7.754, 11.946], [0.161, 0.564, 15.574], [7.286, 8.563, 8.061], [1.901, 3.538, 7.71], [1.548, 0.337, 14.656], [7.913, 9.296, 12.37], [2.043, 4.338, 9.102], [9.722, 10.462, 9.62], [3.12, 9.34, 9.908], [4.008, 9.13, 7.55], [5.213, 5.28, 11.769], [6.119, 5.39, 7.902], [0.86, 5.498, 8.97], [3.412, 1.131, 11.405], [7.863, 1.303, 13.078], [3.455, 10.267, 8.545], [8.539, 0.536, 10.574], [5.392, 6.688, 12.614], [6.698, 5.622, 6.35], [3.082, 10.198, 5.388], [0.644, 0.336, 10.263], [2.336, 0.606, 7.721], [9.43, 0.214, 16.568], [7.866, 4.524, 6.003], [2.568, 1.625, 14.98], [9.377, 0.523, 6.556], [7.292, 7.122, 5.994], [1.704, 3.716, 6.107], [3.676, 7.601, 5.254], [1.979, 0.696, 6.126], [0.312, 5.846, 18.023], [4.533, 7.927, 11.929], [3.804, 6.419, 7.434], [4.608, 0.813, 9.068], [0.9, 7.044, 12.325], [5.316, 2.847, 10.656], [8.884, 2.026, 6.104], [8.414, 7.812, 8.971], [9.402, 3.874, 8.013], [4.685, 5.792, 8.625], [0.396, 0.261, 5.979], [1.517, 3.499, 10.43], [10.05, 2.948, 12.476], [2.661, 4.949, 5.544], [9.754, 5.168, 8.918], [0.123, 4.007, 5.746], [0.432, 3.926, 16.097], [7.564, 0.275, 11.836], [4.716, 6.028, 17.849], [7.755, 7.459, 10.4], [7.172, 8.71, 6.427], [8.079, 4.898, 15.773], [3.638, 4.663, 9.24], [8.358, 9.813, 6.058], [4.127, 9.036, 5.933], [3.829, 6.07, 5.851], [2.122, 2.226, 5.55], [3.518, 7.895, 10.643], [4.827, 1.29, 10.633], [5.762, 9.239, 5.761], [9.624, 8.85, 9.319], [2.334, 9.576, 15.211], [7.223, 2.644, 17.732], [2.505, 4.161, 18.114], [3.908, 9.342, 22.211], [0.406, 5.46, 23.691], [2.155, 1.505, 23.314], [4.04, 8.094, 18.218], [7.404, 4.098, 22.221], [5.604, 5.278, 19.535], [2.156, 6.757, 23.319], [9.146, 5.508, 21.74], [7.408, 7.906, 23.746], [9.144, 0.257, 21.728], [0.406, 7.903, 23.742], [7.528, 1.713, 19.661], [0.406, 4.094, 22.216], [4.253, 9.612, 19.779], [2.075, 5.91, 15.522], [6.062, 0.652, 17.774], [5.659, 8.227, 21.93], [0.255, 4.212, 20.118], [2.155, 5.507, 21.736], [8.592, 7.295, 18.654], [1.845, 5.373, 19.614], [7.403, 2.653, 23.744], [7.405, 9.344, 22.211], [9.152, 2.981, 21.928], [9.309, 5.536, 19.553], [9.155, 8.227, 21.927], [0.405, 9.343, 22.213], [7.4, 0.211, 23.686], [7.459, 4.668, 20.009], [5.684, 0.706, 19.747], [0.391, 9.565, 20.086], [9.152, 1.507, 23.314], [5.654, 2.981, 21.93], [2.231, 0.44, 19.454], [5.657, 5.51, 21.738], [5.458, 3.389, 18.522], [2.541, 7.139, 19.039], [4.567, 5.712, 15.823], [7.387, 9.606, 19.908], [3.907, 0.208, 23.684], [2.157, 2.978, 21.925], [0.406, 2.651, 23.737], [9.384, 0.58, 19.526], [5.653, 0.258, 21.726], [3.906, 7.902, 23.742], [2.236, 9.396, 18.158], [2.156, 8.228, 21.927], [0.672, 7.722, 16.445], [5.657, 6.757, 23.324], [3.696, 7.696, 16.244], [0.598, 8.121, 18.533], [5.654, 1.504, 23.314], [6.354, 2.427, 15.981], [3.81, 4.452, 20.139], [0.398, 0.21, 23.684], [4.784, 2.035, 14.888], [4.667, 6.453, 14.019], [2.101, 3.054, 16.444], [8.383, 3.682, 14.707], [5.283, 0.048, 15.124], [3.937, 1.689, 20.024], [7.403, 5.461, 23.702], [9.155, 6.758, 23.323], [3.903, 2.65, 23.744], [3.906, 4.094, 22.218], [2.153, 0.255, 21.731], [8.221, 4.352, 17.358], [3.906, 5.46, 23.693], [9.773, 9.739, 17.856], [1.227, 0.328, 13.087], [0.549, 1.533, 19.484], [8.411, 2.967, 13.132], [3.894, 3.742, 15.755], [7.347, 3.85, 12.078], [0.22, 4.18, 11.45], [1.797, 0.575, 11.498], [7.16, 8.221, 18.826], [5.835, 7.331, 19.524], [8.958, 1.483, 17.498], [9.259, 6.01, 15.569], [9.796, 7.446, 12.107], [6.421, 10.166, 16.34], [6.553, 5.438, 15.695], [8.096, 10.146, 15.814], [0.397, 5.736, 16.219], [2.09, 7.821, 15.322], [2.014, 7.405, 11.134], [6.209, 8.639, 17.33], [6.012, 0.418, 11.356], [0.272, 6.848, 20.149], [3.721, 3.028, 18.853], [1.441, 7.722, 13.663]]}, "structure_after_r2SCAN": {"cell_angstrom": [10.5, 10.5, 29.0], "elements": "O O Si O O O O Si O O O Si O O O Si O Si Si O O O O O O O Si O Si Si O O O Si O O Si O Si O Si O O O O Si O O Si O Si O O O O Si O O Si O O Si Si O O Si Si O Si Si O O O Hf O Hf O Hf Hf Hf Hf Hf O O O O O Hf O O O O O O O Hf O Hf O Hf O Hf O O Hf O Hf O Hf O O O Hf O O O O Hf O O O O O Hf O Hf Hf O O O Hf O Hf O O O O Hf O Hf O O O O O O Ge O O Ge Al Ge O O O O Ge O O Ge Ge O O O O Al O", "tags": "01110110011110011111010011011001010100000110011000001100011110110000110111122212122222121112121122212221112212111122212212121121121111112222212111111111111111111111111", "positions_angstrom": [[8.967, 6.445, 8.297], [2.963, 1.449, 17.706], [5.848, 3.726, 11.87], [4.513, 7.048, 9.645], [9.405, 0.626, 8.183], [0.94, 5.341, 12.394], [9.431, 4.787, 10.455], [9.169, 3.607, 6.428], [5.308, 5.463, 5.469], [5.28, 2.938, 13.174], [7.058, 6.911, 12.767], [8.214, 7.709, 11.931], [0.362, 0.363, 15.438], [7.286, 8.563, 8.061], [1.901, 3.538, 7.71], [1.744, 0.1, 14.506], [7.965, 9.249, 12.352], [2.046, 4.341, 9.094], [9.776, 10.442, 9.598], [3.103, 9.378, 9.981], [4.008, 9.13, 7.55], [5.324, 5.247, 11.653], [6.119, 5.39, 7.902], [0.86, 5.498, 8.97], [3.502, 1.122, 11.409], [7.876, 1.247, 13.055], [3.455, 10.267, 8.545], [8.621, 0.516, 10.582], [5.453, 6.619, 12.562], [6.698, 5.622, 6.35], [3.082, 10.198, 5.388], [0.726, 0.276, 10.186], [2.336, 0.606, 7.721], [9.613, 0.003, 16.419], [7.866, 4.524, 6.003], [2.75, 1.399, 14.808], [9.377, 0.523, 6.556], [7.292, 7.122, 5.994], [1.704, 3.716, 6.107], [3.676, 7.601, 5.254], [1.979, 0.696, 6.126], [0.498, 5.583, 17.882], [4.563, 7.874, 11.933], [3.804, 6.419, 7.434], [4.608, 0.813, 9.068], [0.916, 6.963, 12.291], [5.432, 2.814, 10.593], [8.884, 2.026, 6.104], [8.414, 7.812, 8.971], [9.402, 3.874, 8.013], [4.685, 5.792, 8.625], [0.396, 0.261, 5.979], [1.543, 3.468, 10.387], [10.109, 2.849, 12.421], [2.661, 4.949, 5.544], [9.754, 5.168, 8.918], [0.123, 4.007, 5.746], [0.61, 3.725, 15.916], [7.618, 0.221, 11.808], [4.834, 5.762, 17.745], [7.75, 7.444, 10.392], [7.172, 8.71, 6.427], [8.211, 4.765, 15.706], [3.64, 4.676, 9.246], [8.358, 9.813, 6.058], [4.127, 9.036, 5.933], [3.829, 6.07, 5.851], [2.122, 2.226, 5.55], [3.538, 7.868, 10.66], [4.898, 1.276, 10.618], [5.762, 9.239, 5.761], [9.637, 8.832, 9.304], [2.543, 9.371, 15.12], [7.409, 2.419, 17.589], [2.657, 3.884, 17.965], [4.081, 9.058, 22.055], [0.579, 5.177, 23.535], [2.328, 1.222, 23.158], [4.2, 7.843, 18.119], [7.576, 3.814, 22.065], [5.783, 5.004, 19.394], [2.329, 6.474, 23.163], [9.319, 5.224, 21.583], [7.581, 7.622, 23.59], [9.317, -0.026, 21.572], [0.579, 7.62, 23.586], [7.706, 1.467, 19.534], [0.578, 3.811, 22.06], [4.436, 9.356, 19.647], [2.256, 5.725, 15.379], [6.276, 0.418, 17.628], [5.832, 7.944, 21.774], [0.424, 3.944, 19.963], [2.328, 5.223, 21.58], [8.829, 7.079, 18.525], [2.017, 5.111, 19.459], [7.576, 2.369, 23.588], [7.578, 9.06, 22.055], [9.325, 2.698, 21.771], [9.481, 5.258, 19.389], [9.328, 7.944, 21.771], [0.577, 9.059, 22.056], [7.573, -0.073, 23.529], [7.635, 4.375, 19.865], [5.869, 0.48, 19.605], [0.538, 9.298, 19.945], [9.324, 1.223, 23.157], [5.827, 2.697, 21.774], [2.405, 0.189, 19.31], [5.83, 5.226, 21.581], [5.635, 3.109, 18.401], [2.705, 6.894, 18.933], [4.673, 5.489, 15.727], [7.572, 9.352, 19.746], [4.08, -0.076, 23.528], [2.33, 2.694, 21.768], [0.579, 2.367, 23.58], [9.551, 0.324, 19.385], [5.826, -0.026, 21.57], [4.079, 7.619, 23.585], [2.406, 9.141, 18.041], [2.329, 7.944, 21.771], [0.847, 7.494, 16.354], [5.83, 6.473, 23.168], [3.858, 7.482, 16.163], [0.749, 7.862, 18.418], [5.826, 1.22, 23.158], [6.496, 2.247, 15.864], [3.98, 4.181, 19.986], [0.57, -0.073, 23.528], [4.956, 1.848, 14.74], [4.732, 6.287, 13.942], [2.242, 2.788, 16.294], [8.507, 3.529, 14.673], [5.475, -0.14, 14.971], [4.1, 1.436, 19.877], [7.575, 5.177, 23.545], [9.327, 6.474, 23.167], [4.075, 2.366, 23.587], [4.079, 3.811, 22.062], [2.326, -0.028, 21.575], [8.366, 4.191, 17.281], [4.078, 5.176, 23.537], [9.946, 9.523, 17.702], [1.429, 0.018, 12.939], [0.717, 1.273, 19.358], [8.48, 2.884, 13.079], [4.037, 3.505, 15.659], [7.458, 3.829, 12.041], [0.247, 4.101, 11.407], [1.997, 0.276, 11.341], [7.368, 7.979, 18.643], [6.08, 7.048, 19.357], [9.144, 1.278, 17.345], [9.411, 5.847, 15.49], [9.824, 7.384, 12.066], [6.602, 9.932, 16.183], [6.68, 5.278, 15.615], [8.28, 9.95, 15.658], [0.57, 5.52, 16.076], [2.257, 7.629, 15.234], [2.035, 7.374, 11.112], [6.408, 8.398, 17.158], [6.076, 0.364, 11.303], [0.449, 6.558, 20.015], [3.885, 2.766, 18.695], [1.452, 7.593, 13.643]]}, "run_times": ["melt and quench of 2 cells with the learned potential PET-MAD, 64 runs (167 atoms): 1,915 to 5,042 s each on 4 vCPUs (AMD EPYC, Intel Xeon).", "r²SCAN relaxation, 128 runs (167 atoms): 102 to 1,306 s each on 16 vCPUs (AMD EPYC, Intel Xeon).", "HSE06 single point, 4 runs (167 atoms): 376 to 426 s each on 16 vCPUs (AMD EPYC)."]}